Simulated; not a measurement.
{"formula": "SnO2", "space_group": "P4_2/mnm", "property": "point defect", "of": {"defect": "Ru on Sn's site"}, "method": {"name": "HSE06 supercell at one k-point, with the atoms relaxed from where r²SCAN left them after a search in PBEsol, and corrected for its size, with r²SCAN's changes of energy in a larger supercell of 144 atoms", "program": "VASP 6.6.1, with our DFT code for the band gap and the permittivities, and pydefect 0.10.1 for the correction", "known_error": "Twelve levels of V to Ni in five semiconductors, none an oxide or halide, lay 0.2 eV too near the valence band on average and up to 0.75; those tests had no larger supercell, no relaxation in the hybrid and no 4d or 5d guest. This method failed a later check on impurities of many sorts, though it would have passed without the cases in Ge. It missed 11 of 52 measured levels, and we allowed at most a fifth. With each missed one put at a band edge, it was off by 17% of the gap on average, and a guess of mid-gap by 24%. That leaves out 54 more, which it hadn't settled or hadn't been run for. Of the 33 in hosts other than Ge it missed 2, and was off by 9%, against that guess's 24%."}, "notes": ["Charges from +2 to −4 were calculated, in a supercell of 72 atoms whose images lie 9.5 Å apart. There, at one mean-value k-point, away from Γ, VASP relaxed 29 defect structures with PBEsol, and then, with r²SCAN, the best at each charge that the defect held. A relaxation stops, often at its first step in the second functional, once it is predicted to gain under 4 meV more in the first or 8 meV in the second, and that gain is counted. One that runs out of steps may have up to 50 meV left. The size correction (after Kumagai and Oba) uses a static permittivity of 9.6 to 11.9 by axis.", "Where Ru has a partly filled d or f shell, its levels are less sure, since its starting structures and spins come from semilocal functionals, and a hybrid too can misplace such a shell.", "Each charge's spin was chosen at a k-point that splits degenerate levels, and in PBEsol unless another came close there, so a higher one may be the true one. Only the nearest neighbours are listed, so longer bonds may be left out.", "The remaining notes are on the crystal's structure and ground state.", "The gap of an oxide of Zn, Cd, In or tetravalent Sn in r²SCAN is often half the real one."], "caution": "Some of these results are doubtful; see the notes after them.", "values": {"host_band_gap_eV": 2.84, "stable_charges": [1, 0], "further_charges_may_be_stable": true, "transition_levels": [{"charges": "+1/0", "above_valence_band_eV": 1.27, "below_conduction_band_eV": 1.57}], "capture_of_a_carrier": {"charge_before": 1, "captures": "electron", "zero_phonon_line_eV": 1.57, "relaxation_energy_eV": 0.66, "mean_phonon_energy_meV": 78, "huang_rhys_factor": 8.4, "classical_barrier_to_nonradiative_capture_eV": 0.31, "emission_peak_if_radiative_eV": 0.91, "emission_width_at_300_K_eV": 0.56}}, "structure": {"cell": {"a": 4.76, "c": 3.201}, "sites": [["Sn", "2a", 0, 0, 0], ["O", "4f", 0.3059, 0.3059, 0]], "relaxed_in": "r²SCAN", "starting_structure": "a measured one from the Crystallography Open Database"}, "ground_state": {"method": "r²SCAN", "program": "our DFT code", "energy_above_hull_meV_per_atom": 0, "magnetic_order": "none"}, "notes_on_the_results": {"notes": ["VASP then relaxed the perfect cell and seven of the defect's structures in HSE06, on the same lattice. The perfect cell's atoms hardly moved. The valence-band top is the perfect cell's highest level, moved by r²SCAN's step from its k-point to the true top, and the gap of 2.8 eV is HSE06's by our DFT code. These values leave out spin–orbit coupling, which hardly changes the ground state's gap.", "With r²SCAN, VASP also relaxed the states that are stable or nearly so in a larger supercell, of 144 atoms whose images lie 13.5 Å apart, and corrected them likewise. That changed their energies by +0.14 eV at +2, +0.05 eV at +1 and +0.01 eV at 0. HSE06 wasn't run in that cell, and its energies at those charges are given the same changes.", "As the Fermi level rises through the gap, the defect's charge goes from +1 to 0. (+1/0) lies 1.27 eV above the valence-band top and 1.57 eV below the conduction-band bottom. No negative state was found to be stable in the gap (though the crossing (0/−1) lies only 0.19 eV inside the conduction band).", "Counting from the valence-band top, the study from r²SCAN's energies, in the same gap, has (+2/+1) at 0.41 eV; (+1/0) at 1.69 eV.", "At a charge of 0, with two unpaired electrons and 83% of the atoms' spin on one Ru, it has 6 O at 1.98 to 2.01 Å, where Sn had 6 O at 2.06 Å. At a charge of +1, with three unpaired electrons and 78% of the atoms' spin on one Ru, it has 6 O at 1.96 Å, where Sn had 6 O at 2.06 Å.", "In HSE06 some of the charge is in a band at a charge of −2 and −4, so those are left out.", "At a charge of −2 the run of a structure that isn't among the stable ones in r²SCAN didn't finish soundly, and is left out.", "The defect's own relaxation in HSE06 gained 0.03 eV at +2, 0.01 eV at +1, 0.01 eV at 0 and 0.01 eV at −1.", "At a charge of +1 the defect can capture an electron from the conduction-band bottom, which frees 1.57 eV. The atoms then move, by 1.0 amu^½ Å in mass-weighted distance, and give 0.66 eV to phonons, so the emission peaks at 0.91 eV. Of that relaxation, 0.30 eV is the correction for the cell's size, mostly for the ions' polarisation beyond it. The motion and its forces are only those within the cell. By the forces that set off that motion, the phonons' mean energy is 78 meV, and so the Huang–Rhys factor is 8.4. That makes the band 0.54 eV wide at half its height in the cold, and 0.56 eV at 300 K. The two states' parabolas cross 0.31 eV up, which is the classical barrier to capture without light. Any error in HSE06's gap passes into these energies. Stiff modes rule the phonons' mean energy, so the Huang–Rhys factor is a lower bound. This isn't the light of a transition within Ru's own d or f shells, which wasn't calculated. In our one test, HSE06 put the emission of C in GaN 0.6 eV too low.", "In r²SCAN another spin lay about as low at a charge of +2. The hybrid may not have been run with that spin, so such a charge may be more stable than it seems here.", "HSE06 often makes so wide a gap too narrow, by a few tenths of an eV or, in the widest, by over 2 eV, so levels may lie further from one edge or both than is given, and one just inside the true gap may be missed.", "The functionals r²SCAN and HSE06 agree that this defect can turn positive (a donor level), but not on its charges: in r²SCAN it is stable at a charge of +2, +1 and 0; in HSE06 at +1 and 0. A level counts here however deep it is, and needn't dope the crystal. Further charges may be stable in HSE06. The one level that can be compared is (+1/0): r²SCAN and HSE06 put it 60% and 45% of the way up their gaps, and differ by 15% of the gap. These results aren't independent: the hybrid starts from r²SCAN's structures and spins and tries no other charge, and r²SCAN takes HSE06's band edges. The defect wasn't calculated in DD-RSH-CAM.", "Across a series of dopants on Sn's site in this crystal, r²SCAN, HSE06 and DD-RSH-CAM only partly agree on the trend of the levels that all three give as values. Among 12 dopants, 15 pairs of those levels have the same charges and lie at least 5% of the gap apart in some functional, and all three put 10 of these pairs in the same order. That leaves out any level that one of them doesn't settle, on which they may agree less. On whether a dopant can turn positive, negative, both or neither anywhere in the gap, they agree for 8 of the 12 whose stable charges all three give."]}, "run_times": {"this_property": ["Our DFT code, r²SCAN single point (6 atoms, 175 k-points): 2 s on 4 vCPUs (AMD EPYC).", "Our DFT code, HSE06 single point (6 atoms, 175 k-points): 9 s on 16 vCPUs (AMD EPYC).", "Our DFT code, r²SCAN single point with band energies (6 atoms, 250 k-points, bands at 4 k-points): 5 s on 4 vCPUs (AMD EPYC).", "Our DFT code, r²SCAN DFPT Γ-point phonons, permittivity and Born charges with their ground state (6 atoms, 192 k-points, further k-points of its own for the field's response): 4 s on one H100 GPU.", "pydefect, finite-size charge corrections, 39 runs: 2 to 4 s each on 4 vCPUs, summing to 1.8 min.", "Its runs, timed or not, include those on the perfect crystal, and the semilocal search for the defect's structures."]}}